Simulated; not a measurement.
{"property": "XPS core-level shifts at a defect", "host": "monoclinic HfO₂", "formula": "HfO2", "space_group": "P2_1/c", "defect": "F on a site of O next to an interstitial H", "symbol": "F_O–H_i(-2)", "charge": -2, "series": ["Core-level shifts of F in monoclinic HfO₂", "Core-level shifts of the host's atoms around a guest on a site of O next to an interstitial H in monoclinic HfO₂"], "method": "Every value is calculated by DFT, and not measured, in the plane-wave PAW program VASP 6.6.1. The cell has 144 sites, on a lattice from r²SCAN in our DFT code, with one mean-value k-point, a cutoff of 410 eV and the PAW files F, H, Hf_sv_GW and O. The start is the lowest state of this charge in an earlier search of many sites, shapes and spins, in r²SCAN and HSE06. Its relaxation is in the meta-GGA r²SCAN, as a closed shell. That state's bonds, charges and core levels are used to choose at most three atoms, within 5.5 Å of the defect. On that structure, r²SCAN, the screened hybrid HSE06 and the GGA PBEsol give each one's binding energy as the difference of two total energies (ΔSCF), without and with a whole core hole. Its electron leaves the cell, the valence electrons relax, and the atoms and the other core electrons are held. The hole has no spin, and there is no spin–orbit coupling. Such an energy holds a constant of the PAW file, so only its shift is given, from a reference in the same supercell. Our own code aligns each cell with the perfect one by its far atoms' core levels, and takes out the potential of a charged defect's images, as Kumagai and Oba's point charges (Phys. Rev. B 89, 195205) in the crystal's calculated static permittivity. Bader charges are from critic2, with the smooth valence density summed in the whole density's basins, so they can differ from all-electron ones. The warm-ups start from neutral atoms' density, which in a charged cell draws a harmless warning from VASP's mixer (BRMIX).", "definitions": "A positive shift is to a higher binding energy. It's that between two peaks of one sample, with one Fermi level, in the limit of few defects. A defect that moves the Fermi level also moves all the peaks together, which isn't counted. A charged defect's own potential is counted, with no screening by free carriers or by a nearby defect of the other sign. The initial-state part is from the Kohn–Sham core level in the ground state, and the screening part is the rest, which is negative where the electrons screen the hole better than at the reference. The final state is the one that an SCF with a closed shell reached, and there are no satellites, widths or intensities. Few atoms lie beside a dilute defect, so a shift doesn't show that its peak could be seen. A small v is a vacancy.", "lab_check": "This method missed its lab check, whose mark was a mean miss of 25%. On 36 shifts of a host's atom with one or two known bonds changed, r²SCAN's mean miss was 0.63 eV, or 56% of the measured shifts' mean size (59% in HSE06 and 52% in PBEsol). Of the 34 that were measured at 0.3 eV or more, it gave 33 the right sign and 1 almost no shift, but it gave the smaller shift of Si–H in silicon the wrong sign. All are lines of O, C, Si, Ge or As, so no metal's line was checked, and none was measured at a lone defect in a bulk crystal. They are of the same bond at a surface, at an interface or in a film, where its strain, screening and charge differ. Our shift was too large in 13 of the 14 where our defect was charged (mostly O–H), and too small in 15 of the 22 where it was neutral. On 6 shifts between two forms of a guest, mostly in heavily doped or implanted samples, r²SCAN's mean miss was 2.55 eV (89%), with every sign right. Most of that miss is from two shifts in SiO₂ between forms of opposite charge, which it made about 2.5 times too large.", "known_error": "In our tests in r²SCAN, a cell about twice as large moved 35 shifts at 16 charged defects by a mean 0.02 eV (1.5% of their mean size) and at most 0.08, and 12 shifts at 6 neutral ones by a mean 0.04 eV (6%) and at most 0.15, at a deep defect in silicon. A cutoff of 600 eV with harder PAW files for the light elements moved 20 shifts by a mean 0.01 eV (0.7%). Like atoms' core levels in the perfect cells differ by up to 0.04 eV, and mostly by under 0.01, so a shift of under 0.1 eV means little. Searching 61 defects again, with three times the random moves, found a lower state at 7 of their 183 stable charges (4%).", "notes": ["H has no core level.", "In our tests on a few gas molecules, this PAW file for Hf, with its frozen core, made Hf 4f shifts from the HfO₂ molecule's line about 0.3 eV (19%) larger than all-electron ΔSCF's in PySCF."], "lines": [{"line": "F 1s", "atom": "F1", "which": "the defect's own F", "neighbours_in_r²SCAN": "3 Hf at 2.09 to 2.33 Å and 6 O at 2.39 to 2.69 Å", "Bader_charge_in_r²SCAN_e": -0.81, "against": "the line of F_O(+1) in the same crystal", "note": "With the hole the far atoms feel only part of the charge that they do of a hole in the perfect crystal (70% in PBEsol). So some charge may have fallen towards that hole, or another final state may lie close by, and this shift is less sure.", "shift_eV": {"r²SCAN": -2.08, "HSE06": -2.18, "PBEsol": -1.92}, "agreement_between_methods": "The three methods agree on the sign. They span 0.26 eV, or 13% of their mean size.", "parts_in_r²SCAN_eV": {"initial_state": -1.72, "screening": -0.36}, "alignment_and_images_included_in_r²SCAN_eV": -0.53, "reference_sites_in_r²SCAN": [{"neighbours": "3 Hf at 2.15 to 2.28 Å and 6 O at 2.48 to 2.77 Å", "Bader_charge_e": -0.79}]}, {"line": "Hf 4f", "atom": "Hf5", "which": "the Hf whose bonds the defect changes most, or one of several such, which is on or near a site of its own, 2.0 Å from the nearest part of the defect", "neighbours_in_r²SCAN": "1 H at 2.02 Å, 6 O at 2.06 to 2.33 Å and 1 F at 2.31 Å", "Bader_charge_in_r²SCAN_e": 2.44, "against": "the line of Hf in the perfect crystal", "shift_eV": {"r²SCAN": -1.42, "HSE06": -1.52, "PBEsol": -1.25}, "agreement_between_methods": "The three methods agree on the sign. They span 0.27 eV, or 19% of their mean size.", "parts_in_r²SCAN_eV": {"initial_state": -0.66, "screening": -0.76}, "alignment_and_images_included_in_r²SCAN_eV": -0.34, "reference_sites_in_r²SCAN": [{"neighbours": "7 O at 2.04 to 2.25 Å", "Bader_charge_e": 2.65}]}, {"line": "O 1s", "atom": "O6", "which": "of the O at and around the defect, the one with the largest initial-state shift, which is on or near a site of its own, 2.2 Å from the nearest part of the defect", "neighbours_in_r²SCAN": "4 Hf at 2.10 to 2.33 Å and 1 F at 2.47 Å", "Bader_charge_in_r²SCAN_e": -1.33, "against": "the line of O on the same kind of site in the perfect crystal", "shift_eV": {"r²SCAN": -0.74, "HSE06": -0.76, "PBEsol": -0.66}, "shift_from_the_mean_line_of_all_its_sites_eV": {"r²SCAN": -0.49, "HSE06": -0.5, "PBEsol": -0.43}, "agreement_between_methods": "The three methods agree on the sign. They span 0.10 eV, or 14% of their mean size.", "parts_in_r²SCAN_eV": {"initial_state": -0.7, "screening": -0.04}, "alignment_and_images_included_in_r²SCAN_eV": -0.33, "reference_sites_in_r²SCAN": [{"is_this_atom's": true, "share": 0.5, "neighbours": "4 Hf at 2.14 to 2.25 Å", "Bader_charge_e": -1.35, "shift_from_the_mean_eV": 0.24}, {"share": 0.5, "neighbours": "3 Hf at 2.04 to 2.14 Å", "Bader_charge_e": -1.29, "shift_from_the_mean_eV": -0.24}]}], "structure_in_r²SCAN": {"shape": "One F lies between the sites, with 3 Hf at 2.09 to 2.33 Å, 1 H at 2.27 Å and 6 O at 2.39 to 2.69 Å. One H lies between the sites, with 3 Hf at 1.93 to 2.02 Å, 3 O at 2.16 to 2.31 Å and 1 F at 2.27 Å. A 4-fold site of O is empty, 1.37 Å from the F and 1.35 Å from the H. Those two atoms are 2.27 Å apart. The empty site of O is of kind 1 of 2, which has 4 Hf at 2.14 to 2.25 Å in the perfect crystal.", "largest_force_eV_per_Å": 0.03, "triplet_above_the_closed_shell_at_this_structure_and_k_point_eV": 0.76, "nearest_and_most_shifted_atoms": {"columns": "atom, x, y and z (Å from the defect's middle), Bader charge (e), and initial-state shift (eV; F 1s, Hf 4f and O 1s) from its own site in the perfect crystal, or for one of the defect's own atoms from its reference", "rows": ["F1 -1.015 -0.263 0.511 -0.81 -1.72", "H2 1.017 -0.233 -0.503 -0.56 –", "Hf3 1.534 1.585 -0.874 +2.19 -1.21", "Hf4 -0.610 -0.989 -1.402 +2.60 -0.45", "Hf5 1.065 -0.483 1.502 +2.44 -0.66", "O6 0.507 -2.188 0.255 -1.33 -0.70", "Hf7 -1.041 1.971 1.183 +2.27 -0.75", "O8 2.861 0.191 -1.797 -1.29 -0.64", "O9 2.456 0.911 0.897 -1.28 -0.53", "O10 0.400 0.589 -2.581 -1.36 -0.29", "O11 -0.480 0.580 2.687 -1.35 -0.52", "O12 -2.955 1.098 1.005 -1.29 -0.49", "O13 -2.379 -1.748 2.013 -1.28 -0.48", "O14 -2.372 0.107 -1.697 -1.30 -0.40", "O15 0.953 -2.097 -2.398 -1.36 -0.32", "O16 -1.819 -2.524 -0.710 -1.29 -0.47", "O17 0.530 3.267 0.179 -1.36 -0.53", "Hf18 4.051 2.068 1.174 +2.61 -0.58"]}, "references": {"F_O(+1)": "One F lies on a 3-fold site of O, with 3 Hf at 2.15 to 2.28 Å and 6 O at 2.48 to 2.77 Å. The site of O that holds F is of kind 2 of 2, which has 3 Hf at 2.04 to 2.14 Å in the perfect crystal."}, "primitive_cell_Å": ["5.1136 0.0000 -0.0068", "0.0000 5.1816 0.0000", "-0.8647 0.0000 5.2237"], "supercell_matrix": [[-1, 2, -1], [1, 2, 1], [2, -1, -1]], "nearest_image_Å": 12.4}, "run_times": ["r²SCAN relaxation in VASP, with core levels and a triplet's single point (145 atoms): 1,122 s on 16 vCPUs (AMD EPYC).", "r²SCAN relaxation of the perfect cell in VASP, with core levels and Bader charges (144 atoms): 341 s on 16 vCPUs (AMD EPYC).", "r²SCAN relaxation in VASP, with core levels, a triplet's single point and Bader charges (144 atoms): 707 s on 16 vCPUs (AMD EPYC).", "r²SCAN single point in VASP, and its Bader charges in critic2, 3 runs (144 to 145 atoms): 223 to 326 s each on 16 vCPUs (AMD EPYC).", "r²SCAN single points without a core hole and with each, in VASP, from a semilocal warm-up, 4 runs (144 to 145 atoms): 580 to 967 s each on 16 vCPUs (AMD EPYC).", "HSE06 single point without a core hole, in VASP, from a semilocal warm-up, 3 runs (144 to 145 atoms): 1,096 to 1,950 s each on 16 vCPUs (AMD EPYC, Intel Xeon).", "HSE06 single point with a core hole, in VASP, from a semilocal warm-up, 7 runs (144 to 145 atoms): 1,248 to 1,753 s each on 16 vCPUs (AMD EPYC, Intel Xeon).", "PBEsol single points without a core hole and with each, in VASP, from a semilocal warm-up, 4 runs (144 to 145 atoms): 345 to 661 s each on 16 vCPUs (AMD EPYC).", "PBEsol single point without a core hole, in VASP, from a semilocal warm-up (144 atoms): 222 s on 16 vCPUs (AMD EPYC)."]}